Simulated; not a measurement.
{"formula": "Ba2GaNbO6", "space_group": "Fm-3m", "property": "point defect", "of": {"defect": "V on Nb's site"}, "method": {"name": "r²SCAN supercell at one k-point, searched from several starting structures in PBEsol, relaxed in VASP, given its energies by single points in our DFT code, corrected for its size, and set against HSE06's band edges", "program": "VASP 6.6.1 for the supercells' structures, with our DFT code for their energies, our DFT code for the band edges and the permittivity, and pydefect 0.10.1 for the correction", "known_error": "Twenty-nine levels of Ti to Cu, nearly all in tetrahedral semiconductors, were 0.2 eV from measured ones on average, but both in gaps of over 3.5 eV were 0.8 too high; formation energies were 0.5 eV off for Schottky and Frenkel pairs, nearly all in halides, and a like calculation of neutral oxygen vacancies was 0.8 eV off. All those tests but the oxygen vacancies' had VASP's energies for the supercells, and not our DFT code's. The cells weren't relaxed again in our DFT code, which would usually change the energies only slightly. A capture's relaxation and emission peak are more sensitive to that."}, "notes": ["The remaining notes are on the crystal's structure and ground state.", "In a wide-gap oxide of Ti, V, Nb, Ta, Mo or W, the gap in r²SCAN is typically 0 to 15% below the measured edge of absorption, by our tests."], "caution": "Some of these results are doubtful; see the notes after them.", "values": {"host_band_gap_eV": 4.81, "stable_charges": [2, 0, -1, -2, -3], "further_charges_may_be_stable": true, "transition_levels": [{"charges": "+2/0", "above_valence_band_eV": 0.94, "below_conduction_band_eV": 3.87}, {"charges": "0/-1", "above_valence_band_eV": 2.91, "below_conduction_band_eV": 1.9}, {"charges": "-1/-2", "above_valence_band_eV": 3.5, "below_conduction_band_eV": 1.31}, {"charges": "-2/-3", "above_valence_band_eV": 4.52, "below_conduction_band_eV": 0.29}], "formation_energy_with_fermi_level_at_valence_band_top_eV": {"+2": -0.06, "0": 1.82, "-1": 4.73, "-2": 8.23, "-3": 12.74}, "formation_energy_with_fermi_level_in_mid_gap_eV": 1.82, "growth_for_these_energies": {"favours_the_defect": "most", "chemical_potentials_from_elements_at_0_K_eV": {"V": -1.92, "Nb": -2.32}, "in_equilibrium_with": ["solid BaGa₂O₄ (structure by analogy)", "solid Ba₃V₂O₈ from the Materials Project"]}, "unpaired_electrons": {"+2": 0, "0": 0, "-1": 1, "-2": 2, "-3": 3}, "capture_of_a_carrier": {"charge_before": -1, "captures": "hole", "zero_phonon_line_eV": 2.91, "relaxation_energy_eV": 0.82, "mean_phonon_energy_meV": 71, "huang_rhys_factor": 11.5, "classical_barrier_to_nonradiative_capture_eV": 1.33, "emission_peak_if_radiative_eV": 2.09, "emission_width_at_300_K_eV": 0.61}}, "structure": {"cell": {"a": 8.064}, "sites": [["Ba", "8c", 0.25, 0.25, 0.25], ["Ga", "4a", 0, 0, 0], ["Nb", "4b", 0.5, 0.5, 0.5], ["O", "24e", 0.2516, 0, 0]], "relaxed_in": "r²SCAN", "starting_structure": "a calculated one from the Alexandria database"}, "ground_state": {"method": "r²SCAN", "program": "our DFT code", "energy_above_hull_meV_per_atom": 0, "magnetic_order": "none"}, "notes_on_the_results": {"notes": ["Charges from +4 to −4 were calculated, in a supercell of 60 atoms whose images lie 9.9 Å apart. There, at one mean-value k-point, away from Γ, VASP relaxed 41 defect structures with PBEsol, and then, with r²SCAN, the best at each charge that the defect held. A relaxation stops, often at its first step in the second functional, once it is predicted to gain under 4 meV more in the first or 8 meV in the second, and that gain is counted. One that runs out of steps may have up to 50 meV left. The size correction (after Kumagai and Oba) uses a static permittivity of 33.", "Aligned by the mean electrostatic potential, HSE06's valence-band top lies 0.77 eV below r²SCAN's, and its conduction-band bottom 0.34 eV above r²SCAN's, whose gap is 3.70 eV with the supercell's settings. Unless it is said below, a deep level stays put while those edges move, so its depth changes by that edge's shift.", "The formation energies and levels are from single points in our DFT code with r²SCAN, at the same k-point, on the structures that VASP relaxed: the perfect cell's and the defect's at charges of +3, +2, +1, 0, −1, −2, −3 and −4, and also as the trapped hole distorts it. The elements' energies are our DFT code's too, as the chemical potentials are. The structures, the spins, the orbitals that decide which states count and the relaxation that follows a capture are VASP's. So are r²SCAN's own gap and band edges above, and the energy by which the perfect crystal traps a carrier, which therefore compares only roughly with the energies here.", "The level (+2/0) takes more than one electron at once, but there the charge +1 lies 0.01 eV higher with its hole self-trapped (and its self-interaction taken out), so near that a negative U isn't shown.", "At a charge of 0, it has 6 O at 1.90 to 1.95 Å, where Nb had 6 O at 2.00 Å. At a charge of −1, with one unpaired electron and 88% of the atoms' spin on one V, it has 6 O at 1.92 to 2.01 Å, where Nb had 6 O at 2.00 Å. At a charge of +2, it has 6 O at 1.76 to 1.98 Å, where Nb had 6 O at 2.00 Å, and lies 0.4 Å off the site, and 2 O atoms have moved 0.6 to 0.8 Å off their sites, and two O have formed a bond of 1.52 Å. At a charge of −2, with two unpaired electrons and 96% of the atoms' spin on one V, it has 6 O at 2.06 Å, where Nb had 6 O at 2.00 Å. At a charge of −3, with three unpaired electrons and 88% of the atoms' spin on one V, it has 6 O at 2.12 Å, where Nb had 6 O at 2.00 Å.", "At a charge of −1 the defect can capture a hole from the valence-band top, which frees 2.91 eV. The atoms then move, by 1.2 amu^½ Å in mass-weighted distance, and give 0.82 eV to phonons, so the emission peaks at 2.09 eV. Of that relaxation, 0.38 eV is the correction for the cell's size, mostly for the ions' polarisation beyond it. The motion and its forces are only those within the cell. By the forces that set off that motion, the phonons' mean energy is 71 meV, and so the Huang–Rhys factor is 12. That makes the band 0.57 eV wide at half its height in the cold, and 0.61 eV at 300 K. The two states' parabolas cross 1.3 eV up, which is the classical barrier to capture without light. Any error in HSE06's gap passes into these energies. Stiff modes rule the phonons' mean energy, so the Huang–Rhys factor is a lower bound. This isn't the light of a transition within V's own d or f shells, which wasn't calculated. The hole is taken from its band's edge, though by this method it first traps itself in this crystal, by 0.32 eV, which would lower the zero-phonon line by as much. In our tests in GaN, this method's emission peaks were 0.15 to 0.9 eV too low.", "Where V has a partly filled d or f shell, its levels are less sure, since r²SCAN misplaces such a shell. That near the conduction-band bottom, and at so high a charge, (−2/−3) may not lie in the gap at all, given the error of the correction for the cell's size.", "With the Fermi level at the valence-band top, the formation energy is 0.90 eV at a charge of +1. By these runs that charge is never stable.", "O₂ is taken as no richer than at 1000 K and 1 bar, and all else is at 0 K. With the Fermi level less than 0.03 eV above the valence-band top, or near enough to the conduction-band bottom, its energy may be below zero, and if so it would form until it had pushed the Fermi level back.", "The level (−2/−3) lies inside r²SCAN's own conduction band, and would leave the gap if it moved with that edge to HSE06's. By this method, but for the move of the valence-band top to HSE06's, the last hole at a charge of +2 is bound hardly more deeply, if at all, than one that traps itself in the perfect crystal, which gains 0.32 eV with its self-interaction avoided. So it may belong or pass to the host, and that charge may not be stable. By this method, the last electron at a charge of −3 is bound hardly more deeply, if at all, than one that traps itself in the perfect crystal, which gains 0.55 eV with its self-interaction avoided. So it may belong or pass to the host, and that charge may not be stable. An electron that might trap itself beside it wasn't sought. This V has no valence electron left to give once the defect's charge is 0, so at +2 the further holes are on the host's atoms. Only the nearest neighbours are listed, so longer bonds may be left out. In such a compound of Nb, HSE06's gap may be too wide as well as too narrow, and the levels' depths err with it. The edges' error also passes into the formation energies of charged states, and of those with a shallow or localised carrier.", "At one or more charges, the potentials at the distant atoms, on which the correction for the supercell's size is aligned, disagree among themselves. So that correction is unusually uncertain there, and the values that it's likeliest to spoil aren't given."]}, "run_times": {"this_property": ["Our DFT code, r²SCAN single point (10 atoms, 4×4×4 k-mesh): 5 s on 4 vCPUs (Intel Xeon).", "Our DFT code, HSE06 single point with band energies (10 atoms, 4×4×4 k-mesh, bands at 1 k-point): 11 s on 16 vCPUs (AMD EPYC).", "Our DFT code, r²SCAN single point with band energies (10 atoms, 5×5×5 k-mesh, bands at 4 k-points): 5 s on 4 vCPUs (Intel Xeon).", "Our DFT code, r²SCAN DFPT Γ-point phonons, permittivity and Born charges with their ground state (10 atoms, 4×4×4 k-mesh, further k-points of its own for the field's response): 54 s on 4 vCPUs (Intel Xeon).", "pydefect, finite-size charge corrections, 51 runs: 2 to 3 s each on 4 vCPUs, summing to 1.9 min.", "Our DFT code, r²SCAN single point, 10 runs (60 atoms, 1 k-point): from 20 s (charged cell) to 75 s (spin-polarised, charged cell) on 4 vCPUs (Intel Xeon), summing to 7.6 min.", "Our DFT code, r²SCAN single point with band energies (10 atoms, 5×5×5 k-mesh, bands at 16 k-points): 11 s on 4 vCPUs (Intel Xeon).", "Its runs, timed or not, include those on the perfect crystal, and any on an element, but not those behind its hull of competing phases."]}}